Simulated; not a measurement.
{"formula": "NbSnSb", "space_group": "Fddd", "property": "Bader charges", "method": {"name": "r²SCAN, with Bader's analysis of the density", "program": "our DFT code", "known_error": "In our tests on over 100 crystals, our DFT code's and VASP's mean charges of an element differed by 0.01 e in the median, and by about 0.3 e at most, in perchlorates, where our DFT code's match a calculation with all the electrons."}, "notes": ["A Bader charge is not an oxidation state: in a salt it's usually smaller, and in an alloy it also counts how the atoms share the space.", "Our own script averages the atoms' charges, and gives any maximum of the density on a bond between two like atoms of a non-metal or metalloid to those atoms.", "Electrons between the atoms, as in an electride, count as an atom's unless the density has a maximum there.", "The values leave out spin–orbit coupling.", "The remaining notes are on the crystal's structure and ground state.", "r²SCAN puts grey tin, the reference for Sn, about 0.1 eV per atom too far below white tin, the metal (against the real difference in Mehl et al., arXiv:2010.07168). So a metal's formation energy can be about 0.1 eV too high for each Sn atom, as our fit to measured intermetallics also finds, with a wide scatter. That changes its energy above the hull only where elemental Sn is a competing phase."], "caution": "The crystal's structure or ground state is in some doubt; see the notes after the results.", "structure": {"origin_choice": 2, "cell": {"a": 5.531, "b": 9.882, "c": 19.506}, "sites": [["Nb", "16g", 0.125, 0.125, 0.2513], ["Sn", "16f", 0.125, 0.2937, 0.125], ["Sb", "16g", 0.125, 0.125, 0.5503]], "relaxed_in": "r²SCAN", "starting_structure": "a calculated one from the Alexandria database"}, "values": {"mean_charges_e": {"Nb": 0.7, "Sn": -0.25, "Sb": -0.45}, "mean_basin_volumes_Å3": {"Nb": 16.3, "Sn": 24.3, "Sb": 26.0}}, "ground_state": {"method": "r²SCAN", "program": "our DFT code", "energy_above_hull_meV_per_atom": 20, "magnetic_order": "none"}, "notes_on_the_results": {"notes": ["The remaining notes are on the crystal's structure and ground state.", "Learned potentials relaxed some other structures of this formula and put them higher, and DFT didn't calculate them, so one may still be lower."]}, "run_times": {"this_property": ["Our DFT code, r²SCAN single point with Bader charges (12 atoms, 324 k-points): 44 s on 4 vCPUs (AMD EPYC)."]}}